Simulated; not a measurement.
{"film": "amorphous In–Ga–Zn oxide (In:Ga:Zn = 5:1:3)", "defect": "one H in an oxygen vacancy", "method": "Plane-wave PAW DFT in VASP 6.6.1, with the potentials In_d, Ga_d_GW, Zn, O and H, at 450 eV, in a periodic amorphous cell of about 72 metal atoms, made self-consistent at the one k-point (¼, ¼, ¼). Each run begins with a rough one in PBEsol, which in a charged cell gives a BRMIX warning, as it starts from neutral atoms. Every run is a single point at a structure that r²SCAN relaxed in our DFT code, in a cell that a learned potential had quenched. A defect's structure is a minimum from a search about one site. It needn't be the lowest there, nor its charge the stable one. The cell has one defect for about 100 O, and a uniform background cancels any charge. Its O are matched to the perfect film's by the least movement, which also names any vacant site, and a distance from the defect is from the nearest of that site and its H. r²SCAN and LAK are meta-GGAs, and HSE06 is a screened hybrid. A hyperfine coupling, as ESR or ENDOR sees it, is between the cell's one unpaired electron and a nucleus, with the atoms at rest, scalar relativity and no spin–orbit coupling. It has an isotropic (Fermi contact) part and a dipolar one, and its principal values include both. The core's polarisation is included for O, and left out for the metals. The nuclear g-factors are 5.586 for ¹H, −0.758 for ¹⁷O, 1.231 for ¹¹⁵In, 1.344 for ⁶⁹Ga and 0.350 for ⁶⁷Zn, from PySCF's table. An atom's spin is that within its own sphere, so the atoms' spins add up to less than one, and H's small sphere holds only about 37% of a neutral H atom's. The spread is the share of the atoms over which the spin lies, by the participation ratio of their spins' sizes. The pattern's standard deviation is that in field of all the ESR lines together, resolved splittings included, from the couplings of all the cell's In, Ga and H, taken as those isotopes, over all directions, at a g of 2 and in a much greater field. It isn't one line's width, and where one nucleus gives most of it, ESR may see separate lines. In, Ga and Zn count as bonded to O within 2.65, 2.35 and 2.5 Å, and to H within 2.45, 2.2 and 2.25, and H to O within 1.3.", "film's_making": "The film is modelled by 6 cubic, periodic and stoichiometric cells of 168 atoms, with no surface and no hydrogen of their own. A learned potential cooled each from a melt, at 10 K/ps from 1,900 to 700 K, at no pressure. 2 more of this film's cells were dropped for beginning to crystallise. r²SCAN relaxed the cells to zero pressure, though a cube keeps a shear stress of about 1 GPa, and aged them: it put a vacancy (neutral, and +2) or a proton at each O, or a hydride beside each metal atom, relaxed, undid that and relaxed again, and kept any form that was over 0.04 eV lower with no O–O or metal–metal bond. A wider search can still find lower ones. A sputtered or ALD film isn't made so, and its structure may differ.", "known_errors": "Such a form is almost never the stable one, and many sites have none. Of about 2,100, 99% lay over the mean of the two neighbouring charges in HSE06, and a neutral H atom by 1.7 to 3.2 eV. In eight small radicals in r²SCAN, each element's largest principal values were on average within 3% of those of PySCF with all electrons. In another, whose spin lies in a p orbital of O, r²SCAN's isotropic part there was 50% too large, and HSE06's 4%. At a Zn with spin in its d shell, the core's term that is left out can exceed the isotropic coupling. In six defects' cells in r²SCAN, four k-points moved the largest isotropic coupling by at most 3%, though in three the gap closed, so a larger cell, which wasn't tried, might not hold the electron so. LAK's and HSE06's values are at r²SCAN's structure, and would differ at their own. No second code has repeated a film.", "lab_check": "Against the largest principal values at ten nuclei, of interstitial Zn in ZnSe, H in CaF₂, muonium in MgO and the radicals ZnH, GaO and InO, HSE06's median miss was 5%, with eight within 30%, which passes our bars of 15% and three quarters. r²SCAN's was 5%, and LAK's 6%. But the only Ga and In among them, in GaO and InO, were 46 and 68% too small in HSE06, 30 and 44% in r²SCAN, and 10 and 12% in LAK. We found no measured coupling of a vacancy, or in a film.", "series": "Hyperfine couplings: single H atoms in oxygen vacancies in amorphous In–Ga–Zn oxide (In:Ga:Zn = 5:1:3)", "cell": {"name": "cell 1, site 108", "atoms_with_no_defect": "In40 Ga8 Zn24 O96", "side_Å": 12.89, "film's_density_g/cm³": 6.31}, "charge": "0", "hydrogen_is": "H on metal", "metals_about_the_vacant_site_in_the_perfect_film": "In2GaZn", "atoms_within_4_Å_of_the_defect_or_described_below,_by_their_numbers_in_this_cell,_xyz_in_Å": "the vacant site: 0.06 0.27 0.35; H 167: 0.00 0.00 0.00; Ga 41: -1.05 -1.26 -0.36; In 29: 1.90 0.21 -0.94; In 26: 0.11 0.74 2.43; Zn 62: -0.22 2.68 0.56; O 89: 1.64 2.28 -0.15; O 154: -0.21 -2.71 0.32; O 90: -1.33 -1.06 -2.16; O 153: -2.70 -0.88 0.51; O 137: 2.57 -1.37 0.69; O 159: 1.67 -1.71 -1.84; O 147: 0.88 1.27 -2.71; O 143: -0.96 2.74 -1.31; In 31: -1.35 1.05 -2.67; O 80: -1.45 -0.47 3.23; Zn 55: 1.61 -2.96 -0.32; O 141: 1.86 0.03 3.26; Zn 58: 3.27 -0.08 1.97; O 104: -2.25 3.00 1.19; Ga 40: -3.01 -0.63 2.31; O 133: -3.26 0.93 -1.62; In 36: 1.40 5.85 1.28; O 112: -0.07 1.93 4.24", "about_this_form": ["A wider search in r²SCAN has since found a lower form at this site and charge."], "electrons": "one more than O²⁻, OH⁻, H⁻ and H₂ need", "spin's_spread": {"r²SCAN": 0.037, "LAK": 0.035, "HSE06": 0.03}, "atom_with_the_most_spin_in_its_sphere": {"r²SCAN": "In 26", "LAK": "In 26", "HSE06": "In 26"}, "nuclei,_which_are_any_H_and_the_atoms_with_the_most_spin_or_contact_density": [{"nucleus": "¹H of atom 167", "neighbours_(and_how_many_O_each_metal_has)": "Ga at 1.68 Å (3 O), In at 2.13 Å (5 O); nearest O at 2.74 and 2.75 Å", "spin_in_s,_p_and_d": {"r²SCAN": "0.022 0.002 0.000", "LAK": "0.020 0.002 0.000", "HSE06": "0.020 0.002 0.000"}, "isotropic_coupling_MHz": {"r²SCAN": 86.3, "LAK": 79.9, "HSE06": 78.5}, "principal_values_MHz": {"r²SCAN": [80.6, 82.7, 95.6], "LAK": [73.9, 76.1, 89.6], "HSE06": [72.3, 74.4, 88.9]}}, {"nucleus": "¹¹⁵In of atom 26", "neighbours": "O at 2.06, 2.13 and 2.17 Å; nearest metal Zn at 2.71 Å", "from_the_defect_Å": 2.14, "in_the_perfect_film": "O at 2.11, 2.16, 2.16, 2.19, 2.24 and 2.26 Å; nearest metal Ga at 2.91 Å", "moved_from_there_Å": 1.93, "spin_in_s,_p_and_d": {"r²SCAN": "0.162 0.103 -0.003", "LAK": "0.176 0.114 -0.009", "HSE06": "0.194 0.106 0.000"}, "isotropic_coupling_MHz": {"r²SCAN": 5178, "LAK": 5605, "HSE06": 5499}, "principal_values_MHz": {"r²SCAN": [5076, 5078, 5380], "LAK": [5492, 5494, 5830], "HSE06": [5388, 5390, 5720]}}, {"nucleus": "⁶⁷Zn of atom 62", "neighbours": "O at 1.94, 2.01, 2.03 and 2.14 Å; nearest metal In at 2.71 Å", "from_the_defect_Å": 2.43, "in_the_perfect_film": "O at 2.01, 2.06, 2.10, 2.14 and 2.21 Å; nearest metal Zn at 2.96 Å", "moved_from_there_Å": 0.27, "spin_in_s,_p_and_d": {"r²SCAN": "0.012 0.028 0.023", "LAK": "0.011 0.030 0.022", "HSE06": "0.014 0.030 0.020"}, "isotropic_coupling_MHz": {"r²SCAN": 50.5, "LAK": 43.8, "HSE06": 57.5}, "principal_values_MHz": {"r²SCAN": [41.7, 43.9, 65.8], "LAK": [34.6, 36.6, 60.3], "HSE06": [48.9, 50.7, 72.9]}}, {"nucleus": "¹⁷O of atom 112", "neighbours_(and_how_many_O_each_metal_has)": "Zn at 1.96 Å (4 O), In at 2.09 Å (6 O), In at 2.17 Å (3 O), In at 2.55 Å (6 O)", "from_the_defect_Å": 4.23, "in_the_perfect_film": "Zn at 1.92 Å (4 O), In at 2.07 Å (6 O), Zn at 2.10 Å (5 O), In at 2.34 Å (6 O)", "moved_from_there_Å": 0.66, "spin_in_s,_p_and_d": {"r²SCAN": "0.003 0.052 0.000", "LAK": "0.003 0.054 0.000", "HSE06": "0.004 0.053 0.000"}, "isotropic_coupling_MHz": {"r²SCAN": -28.1, "LAK": -28.8, "HSE06": -28.4}, "principal_values_MHz": {"r²SCAN": [-17.7, -17.9, -48.8], "LAK": [-18.9, -19.1, -48.5], "HSE06": [-17.7, -17.9, -49.6]}}, {"nucleus": "¹⁷O of atom 141", "neighbours_(and_how_many_O_each_metal_has)": "Zn at 1.91 Å (4 O), In at 2.06 Å (3 O), In at 2.16 Å (6 O), Zn at 2.21 Å (5 O)", "from_the_defect_Å": 3.43, "in_the_perfect_film": "Zn at 1.91 Å (4 O), In at 2.11 Å (6 O), In at 2.15 Å (6 O), Zn at 2.35 Å (5 O)", "moved_from_there_Å": 0.13, "spin_in_s,_p_and_d": {"r²SCAN": "0.003 0.049 0.000", "LAK": "0.003 0.051 0.000", "HSE06": "0.003 0.049 0.000"}, "isotropic_coupling_MHz": {"r²SCAN": -25.0, "LAK": -25.9, "HSE06": -25.4}, "principal_values_MHz": {"r²SCAN": [-15.1, -15.3, -44.7], "LAK": [-16.3, -16.4, -45.1], "HSE06": [-15.2, -15.5, -45.5]}}, {"nucleus": "⁶⁹Ga of atom 41", "neighbours": "O at 1.80, 1.83 and 1.90 Å; H at 1.68 Å; nearest metal Zn at 3.16 Å", "from_the_defect_Å": 1.68, "in_the_perfect_film": "O at 1.80, 1.88, 1.88 and 1.92 Å; nearest metal In at 2.91 Å", "moved_from_there_Å": 0.25, "spin_in_s,_p_and_d": {"r²SCAN": "0.005 0.013 0.004", "LAK": "0.006 0.013 0.004", "HSE06": "0.006 0.014 0.004"}, "isotropic_coupling_MHz": {"r²SCAN": 98, "LAK": 97, "HSE06": 100}, "principal_values_MHz": {"r²SCAN": [88, 89, 118], "LAK": [86, 87, 117], "HSE06": [90, 90, 121]}}, {"nucleus": "¹¹⁵In of atom 36", "neighbours": "O at 2.12, 2.12, 2.13, 2.18, 2.39 and 2.50 Å; nearest metal Zn at 3.01 Å", "from_the_defect_Å": 5.82, "in_the_perfect_film": "O at 2.12, 2.13, 2.15, 2.25, 2.34 and 2.38 Å; nearest metal Zn at 2.97 Å", "moved_from_there_Å": 0.05, "spin_in_s,_p_and_d": {"r²SCAN": "0.001 0.001 0.000", "LAK": "0.001 0.001 0.000", "HSE06": "0.001 0.001 0.000"}, "isotropic_coupling_MHz": {"r²SCAN": 36.2, "LAK": 27.0, "HSE06": 27.6}, "principal_values_MHz": {"r²SCAN": [34.9, 35.0, 38.8], "LAK": [25.6, 25.7, 29.6], "HSE06": [26.3, 26.4, 30.1]}}], "ESR_pattern's_standard_deviation_mT": {"whole": {"r²SCAN": 531.6, "LAK": 575.4, "HSE06": 564.6}, "without_the_nucleus_that_adds_most": {"r²SCAN": 9.3, "LAK": 7.3, "HSE06": 7.9}}, "run_times": ["r²SCAN single point with spin, and hyperfine couplings, in VASP (168 atoms): 1,674 s on 16 vCPUs (Intel Xeon).", "LAK single point with spin, and hyperfine couplings, in VASP (168 atoms): 2,112 s on 16 vCPUs (Intel Xeon).", "HSE06 single point with spin, and hyperfine couplings, in VASP (168 atoms): 3,689 s on 32 vCPUs (AMD EPYC)."]}